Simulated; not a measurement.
{"formula": "K3LiPa2Se6", "space_group": "C2/m", "property": "Bader charges", "method": {"name": "r²SCAN+rVV10, with Bader's analysis of the density", "program": "our DFT code", "known_error": "In our tests on over 100 crystals, our DFT code's and VASP's mean charges of an element differed by 0.01 e in the median, and by about 0.3 e at most, in perchlorates, where our DFT code's match a calculation with all the electrons."}, "notes": ["A Bader charge is not an oxidation state: in a salt it's usually smaller, and in an alloy it also counts how the atoms share the space.", "Our own script averages the atoms' charges, and gives any maximum of the density on a bond between two like atoms of a non-metal or metalloid to those atoms.", "The values leave out spin–orbit coupling.", "The remaining notes are on the crystal's structure and ground state.", "Few compounds of Pa have been made, so a missing competing phase is likelier than usual.", "A partly filled 5f shell has several states in r²SCAN, and a calculation can end in one that is up to 0.1 eV per atom above the lowest, with another gap and another ranking of the magnetic orders.", "r²SCAN puts the filled 5f levels of protactinium too high and the empty ones too low, so the real gap may be much wider than r²SCAN's.", "With spin–orbit coupling a gap in r²SCAN+rVV10 is usually too narrow, so it needn't be nearer the real one than the gap without.", "r²SCAN+rVV10 can choose the wrong magnetic order, or give one to a crystal that really has none."], "caution": "The crystal's structure or ground state is in some doubt; see the notes after the results.", "structure": {"cell": {"a": 7.335, "b": 12.708, "c": 7.897, "beta": 107.92}, "sites": [["K", "2a", 0, 0, 0], ["K", "4g", 0, 0.3389, 0], ["Li", "2d", 0, 0.5, 0.5], ["Pa", "4h", 0, 0.1672, 0.5], ["Se", "4i", 0.2268, 0, 0.7062], ["Se", "8j", 0.2414, 0.3283, 0.7092]], "relaxed_in": "r²SCAN+rVV10", "starting_structure": "a calculated one from the Alexandria database"}, "values": {"mean_charges_e": {"K": 0.8, "Li": 0.92, "Pa": 2.12, "Se": -1.26}, "mean_basin_volumes_Å3": {"K": 21.4, "Li": 4.5, "Pa": 21.6, "Se": 39.7}}, "ground_state": {"method": "r²SCAN+rVV10", "program": "our DFT code", "energy_above_hull_meV_per_atom": 1, "magnetic_order": "antiferromagnetic"}, "notes_on_the_results": {"notes": ["The remaining notes are on the crystal's structure and ground state.", "The ground state's moments on protactinium are the spins alone, without the orbital moments that spin–orbit coupling brings. The real moments on protactinium, and their order, may be quite different, or they may vanish."]}, "run_times": {"this_property": ["Our DFT code, r²SCAN+rVV10 single point with Bader charges (12 atoms, 108 k-points, spin-polarised): 94 s on 16 vCPUs (Intel Xeon)."]}}